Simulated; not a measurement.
{"formula": "Rb3NaV2O7", "space_group": "C2/m", "property": "band gap", "method": {"name": "HSE06, without phonons or spin–orbit coupling, but for the values that name the coupling", "program": "dft"}, "notes": ["Coordinates of k are in the reciprocal axes of the conventional cell."], "structure": {"cell": {"a": 10.558, "b": 6.048, "c": 7.227, "beta": 100.07}, "sites": [["Rb", "2a", 0, 0, 0], ["Rb", "4i", 0.318, 0, 0.2938], ["Na", "2c", 0, 0, 0.5], ["V", "4i", 0.378, 0, 0.7872], ["O", "2b", 0, 0.5, 0], ["O", "4i", 0.2284, 0, 0.8362], ["O", "8j", 0.0972, 0.2717, 0.3353]], "relaxed_in": "r²SCAN", "starting_structure": "a calculated one, made by putting other elements into a structure from the Materials Project or the Crystallography Open Database and relaxing it with the learned potential PET-OMat"}, "values": {"band_gap_eV": 5.07, "gap_type": "indirect", "valence_top_at": "zone-boundary point k = (0, 0, 0.5)", "conduction_bottom_at": "zone-boundary point k = (1, 0, 0)", "least_direct_gap_eV": 5.16, "least_direct_gap_at": "zone-boundary point k = (0, 0, 0.5)", "band_gap_with_spin_orbit_eV": 5.07}, "ground_state": {"method": "r²SCAN", "program": "dft", "energy_above_hull_meV_per_atom": 0, "band_gap_eV": 3.85, "magnetic_order": "none"}, "notes_on_the_results": {"notes": ["Spin–orbit coupling doesn't change the gap in r²SCAN on this structure, and so is taken not to change HSE06's."], "on_the_method": {"known_error": "In our tests on 35 oxides of early transition metals to which it gave over 4 eV, HSE06's gap was always wider than the measured one, mostly an edge of absorption, by 1.0 eV on average."}}, "run_times": {"this_property": ["HSE06 single point with band energies (13 atoms, 3×3×3 k-mesh, bands at 8 k-points): 17 s on 16 vCPUs (Intel Xeon).", "r²SCAN+SOC single point with band energies (13 atoms, 48 k-points, with a search for the band edges over many further k-points): 14 s on 16 vCPUs (Intel Xeon).", "Together these used 8.3 vCPU-minutes.", "Of these, the runs added for a study of the band edges with spin–orbit coupling (methods run: r²SCAN+SOC) used 3.7 vCPU-minutes.", "A calculation may also rest on runs that weren't added for it."]}}